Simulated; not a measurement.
{"formula": "CaY3S4", "space_group": "I4/mmm", "property": "plasma frequency and Fermi velocity", "method": {"name": "r²SCAN", "program": "The DFT code and BoltzTraP2 26.3.1", "known_error": "In our tests on 28 metals, its plasma frequencies missed the measured ones by 13% in the median and were mostly too high, most of all in the magnets Fe and FeSn, at 1.7 and 2.6 times the measured."}, "notes": ["BoltzTraP2 interpolated the bands from 301 irreducible k-points. The sums over the Fermi surface are at 300 K, without spin–orbit coupling. The plasma frequency is Drude's, unscreened. All electrons are taken to have one mean free path λ, which isn't calculated. Correlations that make electrons heavier are left out."], "structure": {"cell": {"a": 5.551, "c": 11.107}, "sites": [["Ca", "2a", 0, 0, 0], ["Y", "2b", 0, 0, 0.5], ["Y", "4d", 0, 0.5, 0.25], ["S", "4c", 0, 0.5, 0], ["S", "4e", 0, 0, 0.2491]], "relaxed_in": "r²SCAN", "starting_structure": "a calculated one from the Alexandria database"}, "values": {"plasma_frequency_eV": 5.33, "rms_fermi_velocity_1e5_m_per_s": 8.35, "resistivity_times_mean_free_path_1e-16_ohm_m2": 15.2, "lowest_plasma_frequency_eV": 3.58, "highest_plasma_frequency_eV": 6.01, "resistivity_times_mean_free_path_along_best_axis_1e-16_ohm_m2": 12.2, "resistivity_times_mean_free_path_along_worst_axis_1e-16_ohm_m2": 29.9}, "ground_state": {"method": "r²SCAN", "program": "dft", "energy_above_hull_meV_per_atom": 12, "magnetic_order": "none"}, "notes_on_the_results": {"notes": ["The plasma frequency is 6.01 eV in the ab plane and 3.58 along c, with a root mean square of 5.33. On their own k-mesh, these sums have 0.33 states per eV and atom at the Fermi level.", "The resistivity times λ is 12.2 × 10⁻¹⁶ Ω m² in the ab plane and 29.9 along c, with a harmonic mean of 15.2."]}, "run_times": {"this_property": ["r²SCAN single point with band energies, 2 runs (8 atoms, 245 k-points): 16 s (bands at 50 k-points) and 23 s (bands at 114 k-points) on 4 vCPUs (AMD EPYC).", "r²SCAN single point with band energies, 3 runs (8 atoms, 245 k-points): from 11 s (bands at 301 k-points) to 12 s (bands at 320 k-points) on 16 vCPUs (AMD EPYC), summing to 35 s.", "BoltzTraP2, band interpolation and Boltzmann transport, 3 runs (8 atoms): from 13 s (5 bands, 50 irreducible k-points) to 23 s (5 bands, 301 irreducible k-points) on 4 vCPUs (AMD EPYC), summing to 49 s.", "Together these used 15 vCPU-minutes."]}}